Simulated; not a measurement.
{"formula": "GeS2", "space_group": "I-42d", "property": "core-level binding energy in X-ray photoemission", "of": {"line": "S 2p3/2"}, "method": {"name": "HSE06 without the valence electrons' spin–orbit coupling, with a core electron taken out of one atom in a supercell of 48 atoms, and the valence electrons relaxed (ΔSCF)", "program": "dft", "known_error": "In our tests without moments, this calculation in HSE06 missed 25 measured lines of B to Ti by 0.45 eV on average, mostly on the low side."}, "notes": ["The hole leaves the supercell charged. The DFT code adds 0.37 eV for its periodic images, with the electrons' permittivity of 5.2 to 5.5 that it gives in r²SCAN.", "Counted from the valence band's top, an energy tells as much of that top as of the atom's charge, and a spectrum that is counted from the Fermi level would lie higher.", "The energies are the calculation's own, with no measured line to set their scale. In the supercell, the DFT code's search for a lower state of the electrons was off. Satellites, vibrations and surfaces are left out.", "The remaining notes are on the crystal's structure and ground state.", "The measured crystal that matches it was made under high pressure, and may be only metastable at normal pressure.", "A real form can lie above another if it is made at high pressure or temperature. DFT can also misrank two forms, as r²SCAN puts rutile above anatase, and hcp Co above bcc.", "The gap in r²SCAN is typically 20 to 30% too narrow, by our tests."], "caution": "The crystal's structure or ground state is in some doubt; see the notes after the results.", "structure": {"cell": {"a": 5.676, "c": 9.021}, "sites": [["Ge", "4a", 0, 0, 0], ["S", "8d", 0.2282, 0.25, 0.125]], "relaxed_in": "r²SCAN", "starting_structure": "a measured one from the Crystallography Open Database"}, "values": {"binding_energy_from_the_valence_band_top_eV": 160.25, "counted_from": "the valence band's top"}, "ground_state": {"method": "r²SCAN", "program": "dft", "energy_above_hull_meV_per_atom": 7, "magnetic_order": "none"}, "notes_on_the_results": {"notes": ["The same calculation in plain r²SCAN gives 162.69 eV. Part of that difference is the core's own, and alike in all of the element's crystals.", "The remaining notes are on the crystal's structure and ground state.", "Its volume ends 6% larger than in the measured structure from which it began, which is beyond the usual error.", "The crystal lies 7 meV per atom above another structure of this formula, a measured one (COD 2106673) in space group P2_1/c, whose strongest bonds, judged by their lengths, form layers."]}, "run_times": {"this_property": ["HSE06 single point (6 atoms, 32 k-points): 8 s on 16 vCPUs (AMD EPYC).", "r²SCAN DFPT permittivity and Born charges with their ground state (6 atoms, 5×5×5 k-mesh, 6×6×6 k-mesh for the field's response in a reduced basis): 97 s on 4 vCPUs (Intel Xeon).", "pydefect, image-charge correction: 2 s on 4 vCPUs (Intel Xeon).", "HSE06 ΔSCF core-level binding energy from a ground state and a spin-polarised core-hole run (48 atoms, 4 k-points): 6.2 min on 32 vCPUs (AMD EPYC).", "r²SCAN single point (6 atoms, 32 k-points): 5 s on 4 vCPUs (Intel Xeon).", "r²SCAN ΔSCF core-level binding energy from a ground state and a spin-polarised core-hole run (48 atoms, 4 k-points): 77 s on 16 vCPUs (Intel Xeon).", "Together these used 3.8 vCPU-hours."]}}